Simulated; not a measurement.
{"formula": "VFeIr6", "space_group": "P4/mmm", "property": "plasma frequency and Fermi velocity", "method": {"name": "r²SCAN", "program": "The DFT code and BoltzTraP2 26.3.1", "known_error": "In our tests on 28 metals, its plasma frequencies missed the measured ones by 13% in the median and were mostly too high, most of all in the magnets Fe and FeSn, at 1.7 and 2.6 times the measured."}, "notes": ["BoltzTraP2 interpolated the bands from 7368 irreducible k-points. The sums over the Fermi surface are at 300 K, without spin–orbit coupling, averaged over magnetic domains. The plasma frequency is Drude's, unscreened. All electrons are taken to have one mean free path λ, which isn't calculated. Correlations that make electrons heavier are left out.", "These are the figures of the magnetic order that is given, and can change much with that order.", "The remaining notes are on the crystal's structure and ground state.", "r²SCAN puts the magnetic metals Cr, Fe and Co too low in energy beside many of their compounds, so one that has been made can seem unstable, most of all where that element is among its competing phases.", "r²SCAN can give a metal moments that are too large, or that the real one lacks, and can choose the wrong order."], "structure": {"cell": {"a": 3.806, "c": 7.628}, "sites": [["V", "1a", 0, 0, 0], ["Fe", "1b", 0, 0, 0.5], ["Ir", "1c", 0.5, 0.5, 0], ["Ir", "1d", 0.5, 0.5, 0.5], ["Ir", "4i", 0, 0.5, 0.2463]], "relaxed_in": "r²SCAN", "starting_structure": "a calculated one from the Alexandria database"}, "values": {"plasma_frequency_eV": 4.12, "rms_fermi_velocity_1e5_m_per_s": 3.19, "resistivity_times_mean_free_path_1e-16_ohm_m2": 10.9, "lowest_plasma_frequency_eV": 3.99, "highest_plasma_frequency_eV": 4.18, "resistivity_times_mean_free_path_along_best_axis_1e-16_ohm_m2": 10.5, "resistivity_times_mean_free_path_along_worst_axis_1e-16_ohm_m2": 11.7}, "ground_state": {"method": "r²SCAN", "program": "dft", "energy_above_hull_meV_per_atom": 10, "magnetic_order": "antiferromagnetic"}, "notes_on_the_results": {"notes": ["The plasma frequency is 4.18 eV in the ab plane and 3.99 along c, with a root mean square of 4.12. On their own k-mesh, these sums have 0.88 states per eV and atom at the Fermi level.", "The resistivity times λ is 10.5 × 10⁻¹⁶ Ω m² in the ab plane and 11.7 along c, with a harmonic mean of 10.9."]}, "run_times": {"this_property": ["r²SCAN single point with band energies, 39 runs (16 atoms, 400 k-points, spin-polarised): from 42 s (bands at 70 k-points) to 2.6 min (bands at 320 k-points) on 16 vCPUs, summing to 53 min.", "BoltzTraP2, band interpolation and Boltzmann transport, 5 runs (16 atoms): from 5 s (22 bands, 70 irreducible k-points) to 66 s (26 bands, 2,771 irreducible k-points) on 4 vCPUs (AMD EPYC), summing to 99 s.", "BoltzTraP2, band interpolation and Boltzmann transport (16 atoms, 26 bands, 7,368 irreducible k-points): 4.8 min on 32 vCPUs (Intel Xeon).", "Together these used 17 vCPU-hours."]}}